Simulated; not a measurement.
{"formula": "GaIr2O6", "space_group": "P321", "property": "electric field gradients and quadrupole couplings", "method": {"name": "r²SCAN", "program": "dft", "known_error": "These runs use the DFT code's usual PAW data, as the ground state did."}, "notes": ["The gradients are for atoms at rest. Vzz is the tensor's principal value of largest size. A coupling is the size of eQVzz/h, for the isotope's tabulated quadrupole moment Q (Stone, IAEA, INDC(NDS)-0833, 2021). A site's number counts its element's sites in the structure's order.", "Spin–orbit coupling is left out, which can move the gradients at and beside Ir. In our tests it moved some heavy elements' by next to nothing, and Bi's in Bi₂Se₃ by over half.", "The gradient at Ir depends on how its open d shell is filled, which spin–orbit coupling, left out here, can change. In our tests on four salts of Fe with nearly degenerate d orbitals, the splittings were mostly 1.6 to 3 times too large.", "The remaining notes are on the crystal's structure and ground state.", "Without a U, r²SCAN can turn an insulating oxide or halide with moments into a metal.", "The magnetic orders were compared without spin–orbit coupling, which is strong on Ir, and can change which is lowest.", "r²SCAN can give a metal moments that are too large, or that the real one lacks, and can choose the wrong order."], "caution": "Some of these results are doubtful; see the notes after them.", "structure": {"cell": {"a": 8.649, "c": 4.251}, "sites": [["Ga", "1a", 0, 0, 0], ["Ga", "2d", "1/3", "2/3", 0.4941], ["Ir", "3e", 0.3465, 0, 0], ["Ir", "3f", 0.6804, 0, 0.5], ["O", "6g", 0.103, 0.221, 0.2366], ["O", "6g", 0.1133, 0.572, 0.2524], ["O", "6g", 0.2164, 0.4465, 0.7359]], "relaxed_in": "r²SCAN", "starting_structure": "a calculated one from the Alexandria database"}, "values": {"sites": {"Ga1": {"Vzz_1e21_V_per_m2": 3.08, "asymmetry": 0.11, "isotope": "69Ga", "quadrupole_coupling_size_MHz": 12.7, "highest_NQR_line_MHz": 6.38}, "Ga2": {"Vzz_1e21_V_per_m2": 1.86, "asymmetry": 0.22, "isotope": "69Ga", "quadrupole_coupling_size_MHz": 7.69, "highest_NQR_line_MHz": 3.87}, "Ir1": {"Vzz_1e21_V_per_m2": 16.1, "asymmetry": 0.52, "isotope": "191Ir", "quadrupole_coupling_size_MHz": 317, "highest_NQR_line_MHz": 166}, "Ir2": {"Vzz_1e21_V_per_m2": -15.6, "asymmetry": 0.79, "isotope": "191Ir", "quadrupole_coupling_size_MHz": 309, "highest_NQR_line_MHz": 170}, "O1": {"Vzz_1e21_V_per_m2": 8.28, "asymmetry": 0.9, "isotope": "17O", "quadrupole_coupling_size_MHz": 5.12, "highest_NQR_line_MHz": 1.38}, "O2": {"Vzz_1e21_V_per_m2": 8.61, "asymmetry": 0.92, "isotope": "17O", "quadrupole_coupling_size_MHz": 5.33, "highest_NQR_line_MHz": 1.43}, "O3": {"Vzz_1e21_V_per_m2": 8.7, "asymmetry": 0.92, "isotope": "17O", "quadrupole_coupling_size_MHz": 5.38, "highest_NQR_line_MHz": 1.44}}}, "ground_state": {"method": "r²SCAN", "program": "dft", "energy_above_hull_meV_per_atom": 72, "magnetic_order": "antiferromagnetic", "kind_of_order_is_decided_in_this_method": false}, "notes_on_the_results": {"notes": ["By Löwdin's projections in the DFT code, Ir1's d orbitals hold 6.91 electrons, and dxy + dx²−y² − (dxz + dyz)/2 − dz² is +0.14, with z along the axis of Vzz; Ir2's d orbitals hold 6.91 electrons, and dxy + dx²−y² − (dxz + dyz)/2 − dz² is −0.17, with z along the axis of Vzz. These counts move charge from anions to cations, so they compare only between sites with like neighbours, and to about 0.03 electron. A positive imbalance makes Vzz more positive, but uneven p orbitals, which aren't counted, often outweigh it.", "The gradient at Ir1 and Ir2 is less sure than the known error says.", "At Ga1, Ga2, O1, O2 and O3, a coarser mesh of k-points may change the gradient by up to a quarter, or by 0.04 × 10²¹ V/m² where it is small.", "The gradients are those of the magnetic state, whose order, uneven filling of the orbitals or slight distortion can give a site a gradient or an asymmetry that the structure's symmetry forbids. Where it makes a site's atoms differ, the largest is given. Vzz runs from +12.1 to +16.1 at Ir1, from −15.6 to +11.5 at Ir2 and from +8.33 to +8.61 at O2. An NQR line leaves out the hyperfine field of that order, which would split it.", "Where the asymmetry is near 1, Vzz's sign and axis say little.", "The remaining notes are on the crystal's structure and ground state.", "The magnetic order is undecided, since the lowest states are too close to rank with confidence."]}, "run_times": {"this_property": ["r²SCAN single point with electric field gradients (54 atoms, 180 k-points, spin-polarised): 9.1 min on 16 vCPUs (Intel Xeon).", "r²SCAN single point with electric field gradients on a coarser k-mesh as a check (54 atoms, 112 k-points, spin-polarised): 7.2 min on 16 vCPUs (Intel Xeon).", "r²SCAN single point (54 atoms, 180 k-points, spin-polarised): 18 min on 16 vCPUs (AMD EPYC).", "Together these used 9.1 vCPU-hours."]}}